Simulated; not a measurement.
{"formula": "LiAuS", "space_group": "Fddd", "property": "phonon spectrum", "method": {"name": "harmonic phonons by finite displacements in r²SCAN", "program": "The DFT code for the forces and phonopy 4.13 for the interpolation, with our own scripts for the force constants and sums", "known_error": "In our tests of r²SCAN on insulators without moments, the highest optical frequency at Γ, without any longitudinal shift, was typically 1.3% from the measured one (91 crystals) and the entropy at 298 K 1.2% (62), with nine in ten within about 6 and 4%, but one soft polar mode was 30% too low."}, "notes": ["The force constants are from frozen waves at 5 distinct wavevectors, on a superlattice that is at least 12 Å across.", "The LO–TO splitting is from Born charges and ε∞ found by perturbation theory with r²SCAN.", "The optical frequencies at Γ are without the shift of the longitudinal modes.", "The sums over the modes are given whether or not the crystal survives to each temperature, and leave out anharmonicity and thermal expansion.", "An instability between the calculated wavevectors could be missed, as could a weak one to a uniform strain.", "The Debye temperature is that of a Debye spectrum with the same mean frequency, and can lie far from the usual one, which rests on the sound waves.", "The dispersion's lines are in the reciprocal axes of the conventional cell, and run from Γ up to the wave that doubles the primitive cell. A point with * is interpolated, which is least sure for the lowest branches, and can make a real mode imaginary. At ζ = 0 the longitudinal modes have their shift for that direction.", "Wavevectors q are in the reciprocal axes of the conventional cell.", "The values leave out spin–orbit coupling.", "The remaining notes are on the crystal's structure and ground state.", "The gap in r²SCAN is typically 20 to 30% too narrow, by our tests.", "With spin–orbit coupling a gap in r²SCAN is usually too narrow, so it needn't be nearer the real one than the gap without."], "caution": "The crystal's structure or ground state is in some doubt; see the notes after the results.", "values": {"has_imaginary_modes": false, "highest_frequency_cm-1": 375, "optical_frequencies_at_gamma_cm-1": [23, 46, 51, 52, 54, 58, 61, 89, 93, 121, 127, 146, 173, 204, 206, 211, 219, 246, 254, 259, 271, 273, 290, 304, 315, 318, 327, 328, 335, 346, 350, 352, 354], "highest_longitudinal_frequency_at_gamma_cm-1": 375, "frequencies_at_zone_boundary_cm-1": {"q = (1/2, 1/2, 1/2)": [26, 36, 38, 43, 43, 46, 50, 52, 58, 59, 65, 92, 107, 118, 154, 170, 205, 214, 227, 231, 244, 256, 257, 277, 285, 296, 300, 316, 321, 324, 333, 334, 350, 351, 355, 368], "q = (0, 0, 1)": [29, 29, 46, 46, 48, 48, 58, 58, 60, 60, 64, 64, 125, 125, 153, 153, 203, 203, 215, 215, 241, 241, 274, 274, 305, 305, 318, 318, 325, 325, 326, 326, 352, 352, 367, 367], "q = (0, 1, 0)": [29, 29, 43, 43, 43, 43, 51, 51, 53, 53, 72, 72, 97, 97, 178, 178, 227, 227, 235, 235, 250, 250, 258, 258, 282, 282, 309, 309, 321, 321, 346, 346, 348, 348, 353, 353], "q = (1, 0, 0)": [36, 36, 38, 38, 43, 43, 45, 45, 59, 59, 63, 63, 130, 130, 144, 144, 231, 231, 233, 233, 254, 254, 261, 261, 276, 276, 301, 301, 318, 318, 327, 327, 351, 351, 361, 361]}, "dispersion_cm-1": {"(ζ, 0, 0)": {"ζ = 0": [0, 0, 0, 23, 45, 51, 53, 54, 58, 61, 89, 93, 122, 127, 146, 173, 204, 208, 211, 219, 246, 255, 259, 273, 290, 301, 304, 315, 318, 327, 328, 335, 346, 350, 352, 374], "ζ = 1/2*": [22, 28, 29, 43, 46, 47, 48, 50, 53, 55, 81, 82, 129, 131, 148, 149, 217, 218, 218, 221, 245, 256, 265, 267, 282, 300, 304, 308, 318, 322, 327, 329, 351, 352, 352, 369], "ζ = 1": [36, 36, 38, 38, 43, 43, 45, 45, 59, 59, 63, 63, 130, 130, 144, 144, 231, 231, 233, 233, 254, 254, 261, 261, 276, 276, 301, 301, 318, 318, 327, 327, 351, 351, 361, 361]}, "(0, ζ, 0)": {"ζ = 0": [0, 0, 0, 23, 45, 51, 52, 54, 58, 61, 89, 93, 121, 127, 146, 173, 206, 211, 219, 220, 246, 255, 271, 273, 275, 290, 304, 315, 327, 328, 335, 346, 350, 352, 354, 367], "ζ = 1/2*": [21, 24, 25, 41, 45, 49, 50, 53, 53, 55, 93, 93, 95, 100, 167, 181, 212, 220, 224, 226, 248, 250, 270, 277, 279, 292, 296, 319, 324, 327, 334, 345, 351, 352, 352, 356], "ζ = 1": [29, 29, 43, 43, 43, 43, 51, 51, 53, 53, 72, 72, 97, 97, 178, 178, 227, 227, 235, 235, 250, 250, 258, 258, 282, 282, 309, 309, 321, 321, 346, 346, 348, 348, 353, 353]}, "(0, 0, ζ)": {"ζ = 0": [0, 0, 0, 23, 45, 51, 52, 54, 58, 61, 89, 93, 121, 131, 146, 173, 204, 206, 211, 219, 246, 255, 259, 271, 290, 304, 313, 315, 318, 327, 328, 335, 346, 352, 354, 375], "ζ = 1/2*": [20, 21, 33, 38, 46, 52, 52, 52, 57, 60, 80, 84, 122, 136, 136, 169, 198, 199, 219, 219, 236, 252, 268, 273, 301, 309, 312, 316, 320, 326, 328, 332, 348, 354, 356, 374], "ζ = 1": [29, 29, 46, 46, 48, 48, 58, 58, 60, 60, 64, 64, 125, 125, 153, 153, 203, 203, 215, 215, 241, 241, 274, 274, 305, 305, 318, 318, 325, 325, 326, 326, 352, 352, 367, 367]}}, "density_of_states": {"bin_width_cm-1": 20, "percent_of_modes": [1, 8, 19, 3, 4, 3, 2, 3, 3, 0, 5, 6, 5, 6, 5, 7, 9, 9, 3]}, "mean_frequency_cm-1": 194, "mean_frequency_by_element_cm-1": {"Li": 256, "Au": 70, "S": 256}, "debye_temperature_of_the_mean_frequency_K": 372, "widest_gap_cm-1": 16, "branch_groups": [{"branches": 16, "range_cm-1": [0, 182], "kinetic_energy_percent": {"Au": 70, "S": 25}}, {"branches": 20, "range_cm-1": [198, 375], "kinetic_energy_percent": {"Li": 56, "S": 40}}], "zero_point_energy_meV_per_atom": 36.1, "vibrational_free_energy_meV_per_atom": {"50 K": 35, "100 K": 29, "200 K": 8, "298 K": -24, "600 K": -162, "1000 K": -405}, "vibrational_entropy_J_per_K_mol_atoms": {"50 K": 6.9, "100 K": 14.4, "200 K": 26.5, "298 K": 35.1, "600 K": 51.7, "1000 K": 64.2}, "isochoric_heat_capacity_J_per_K_mol_atoms": {"50 K": 8.2, "100 K": 13.9, "200 K": 20.5, "298 K": 22.7, "600 K": 24.3, "1000 K": 24.7}, "isochoric_specific_heat_at_298_K_J_per_g_K": 0.288, "mean_on_site_force_constant_N_per_m": {"Li": 28, "Au": 116, "S": 145}, "rms_displacement_along_one_axis_at_298_K_Å": {"Li": 0.17, "Au": 0.143, "S": 0.134}, "rms_displacement_along_one_axis_at_0_K_Å": {"Li": 0.102, "Au": 0.042, "S": 0.056}, "rms_displacement_by_axis_at_298_K_Å": {"Li": {"a": 0.17, "b": 0.177, "c": 0.163}, "Au": {"a": 0.135, "b": 0.147, "c": 0.146}, "S": {"a": 0.142, "b": 0.123, "c": 0.135}}}, "structure": {"origin_choice": 2, "cell": {"a": 9.052, "b": 8.986, "c": 11.246}, "sites": [["Li", "16g", 0.125, 0.125, 0.4767], ["Au", "16c", 0, 0, 0], ["S", "16f", 0.125, 0.4123, 0.125]], "relaxed_in": "r²SCAN", "starting_structure": "a measured one from the Crystallography Open Database"}, "ground_state": {"method": "r²SCAN", "program": "dft", "energy_above_hull_meV_per_atom": 0, "magnetic_order": "none"}, "notes_on_the_results": {"notes": ["The zone's boundary is listed only where a wave doubles the cell. The softest mode there has 93% of its kinetic energy on Au. Au moves furthest.", "The remaining notes are on the crystal's structure and ground state.", "Learned potentials relaxed some other structures of this formula and put them higher, and DFT didn't calculate them, so one may still be lower."]}, "run_times": {"this_property": ["r²SCAN single point (12 atoms, 128 k-points): 16 s on 4 vCPUs (AMD EPYC).", "r²SCAN single point, 50 runs: from 9 s (12 atoms, 128 k-points) to 29 s (24 atoms, 64 k-points) on 16 vCPUs (AMD EPYC), summing to 14 min.", "r²SCAN DFPT permittivity and Born charges with their ground state (12 atoms, 75 k-points, 6×6×6 k-mesh for the density and further k-points of its own for the field's response): 43 s on 16 vCPUs (AMD EPYC).", "phonopy, phonon spectrum and thermal properties from given force constants (12 atoms): 3 s on 4 vCPUs (AMD EPYC).", "phonopy, phonon density of states from given force constants (12 atoms): 2 s on 4 vCPUs (AMD EPYC).", "phonopy, phonon dispersion from given force constants (12 atoms): 2 s on 4 vCPUs (AMD EPYC).", "Together these used 3.9 vCPU-hours."]}}